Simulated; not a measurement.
{"formula": "In5Bi", "space_group": "C2/m", "property": "orbital make-up of the electronic states", "method": {"name": "r²SCAN, with Löwdin's projections of the states", "program": "our DFT code", "known_error": "In our tests on 61 crystals, our DFT code and VASP agreed within 0.05 eV on a centre and 1 point on a share nine times in ten, but another choice of orbitals often changes a share by 10 to 60% of itself, and typically moves a centre by 0.1 eV, or by 0.3 for an early metal's d and 0.7 for a metal's p."}, "notes": ["Our DFT code projects the states on free atoms' orbitals, made orthogonal by Löwdin's method, and our own script averages over energy, so counts and shares are approximate.", "A shell's centre is the mean energy of the middle 80% of its filled states, over all its element's atoms, and its marks are the means around their 10% and 90% points. Its count includes its share of the bonds, so a formally empty shell has one too.", "Energies are from the Fermi level, and states are counted down to −17 eV. A shell may have gaps between its marks, so its centre is a mean and needn't be a level. Weight in a distant band can pull a mark far out, and the centre too.", "Densities of states are of both spins, and are converged to about 5%, except beside narrow peaks and in dips. Those at the Fermi level are averaged over about 0.1 eV, so beside a steep edge they take in its tail.", "The rest of the states lies in shells that aren't named, such as most elements' outer s, or in no orbital, as between the atoms.", "These states are calculated without spin–orbit coupling, which would split Bi 6p and In 5p."], "caution": "The crystal's structure or ground state is in some doubt; see the notes after the results.", "values": {"filled_shells": {"In 5s": {"electrons_per_atom": 1.3, "centre_eV": -4.83, "lower_mark_eV": -7.9, "upper_mark_eV": -1.3}, "In 5p": {"electrons_per_atom": 1.7, "centre_eV": -3.27, "lower_mark_eV": null, "upper_mark_eV": -0.5}, "Bi 6s": {"electrons_per_atom": 1.7, "centre_eV": -10.75, "lower_mark_eV": -11.6, "upper_mark_eV": -4.6}, "Bi 6p": {"electrons_per_atom": 3.0, "centre_eV": -2.77, "lower_mark_eV": -6.5, "upper_mark_eV": -0.6}}, "states_at_the_fermi_level_per_eV_per_atom": 0.49, "mean_states_per_eV_per_atom_in_ranges_from_the_fermi_level": {"−1.5 to 0 eV": 0.5, "−0.3 to 0 eV": 0.49, "0 to 0.3 eV": 0.45, "0 to 1.5 eV": 0.48}, "shares_at_the_fermi_level_percent": {"In 5p": 60, "Bi 6p": 20, "In 5s": 17, "Bi 6s": 1, "the rest": 2}, "states_at_the_fermi_level_per_eV_per_atom_of_its_element": {"In 5s": 0.1, "In 5p": 0.35, "Bi 6s": 0.034, "Bi 6p": 0.58}}, "structure": {"cell": {"a": 10.648, "b": 5.717, "c": 6.164, "beta": 116.2}, "sites": [["In", "2a", 0, 0, 0], ["In", "4i", 0.3297, 0, 0.3264], ["In", "4i", 0.3389, 0, 0.8325], ["Bi", "2c", 0, 0, 0.5]], "relaxed_in": "r²SCAN", "starting_structure": "a calculated one from the Alexandria database"}, "ground_state": {"method": "r²SCAN", "program": "our DFT code", "energy_above_hull_meV_per_atom": 54, "magnetic_order": "none"}, "notes_on_the_results": {"notes": ["Part of In 5p lies far down, among the s bands, which pull its lower mark down to −8.5 eV, so that isn't given as a value.", "Within 1.5 eV of the Fermi level the density of states, per eV and atom and averaged over about 0.1 eV, is highest (0.53) at +0.85 eV. Within 1.5 eV of the Fermi level it is lowest (0.43) at +0.45 eV.", "The remaining notes are on the crystal's structure and ground state.", "The crystal's relaxation moved far from the starting structure."]}, "run_times": {"this_property": ["Our DFT code, r²SCAN single point with density of states (6 atoms, 448 k-points, 2,352-point k-mesh for the density of states): 17 s on 16 vCPUs (AMD EPYC)."]}}